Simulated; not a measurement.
{"material": "amorphous SiO₂/largely crystalline HfO₂ with an oxide layer of 50% Ce and 50% Ti", "family": "dipole layers between amorphous silica and largely crystalline hafnia", "design": {"dopant": "Ti", "codopant": "Ce", "share": 50}, "added_cations_1e14_per_cm2": {"Ce": 3.63, "Ti": 3.63}, "method": "Learned potentials made this structure. NEP89 quenched the two films, and PET-MAD relaxed them, and then, with every mass set to 25 u, melted the middle of the stack at 5000 K, held it at 3200 K for 4.5 ps, cooled it to 1400 K in 9 ps and then to 100 K, and relaxed it. r²SCAN at 500 eV (PAW, Γ point, dipole correction) then relaxed it for up to 12 steps, towards 0.12 eV/Å. Atoms tagged 0 stayed where the potentials put them, and those tagged 2 moved as one body. The undoped stacks' and crystalline oxides' values were calculated beforehand in the DFT code, with the same PAW files. A threshold shift is the vacuum step of a blank, which is the same stack with a layer of HfO₂, less this stack's.", "check_against_measurements": "This method missed its check: for six elements, differences between mean shifts were 0.32 V off, where 0.25 was allowed and predicting no change gives 0.44. That supports a large change's direction, and not its size. The other quantities are unchecked. No measured shift was compared for Ce. Measured with Ti alone, in other stacks: about +0.25 V for 1 nm of its oxide (Maeng et al., Applied Physics Letters 96, 082905, 2010).", "limits": "There is no silicon channel, gate metal or fixed charge, and the layer was put at the interface by hand. The potentials have no explicit long-range electrostatics. PET-MAD's energies favour large dipoles more than r²SCAN's do, so it probably exaggerates differences between layers. The slab's free faces can set its gap. The melt's height is fixed by an assumed volume for each oxide, which the added thickness mostly repeats.", "note": "This is one small glass. Its step scatters from glass to glass by 0.6 to 1.2 V, depending on the layer, so only the mean of many is a prediction. A state's shares are as the DFT code divides it among the atoms, and another division would give other shares.", "zero_of_the_shifts": "The blank only adds HfO₂ to HfO₂, which should shift nothing, yet its vacuum step lies 0.26 ± 0.05 V from that of the stack with no layer, for an unknown cause. So the zero of these shifts is unsure by about that much, and those from the blank were mostly more negative than the measured ones.", "threshold_shift_of_all_cells_V": {"mean": -0.348, "standard_error": 0.055, "cells": 124, "mean_from_the_stack_with_no_layer": -0.085}, "r2SCAN": {"vacuum_step_hafnia_less_silica_eV": -1.436, "slab_gap_eV": 1.344, "highest_filled_state_shares": {"O": 0.95, "Si": 0.0, "Hf": 0.05, "Ti": 0.0, "Ce": 0.0}, "lowest_empty_state_shares": {"O": 0.04, "Si": 0.0, "Hf": 0.0, "Ti": 0.0, "Ce": 0.96}, "threshold_shift_V": 0.014, "largest_force_left_eV_per_angstrom": 0.081, "dopants": {"Ce": {"effective_coordination_number": 5.17, "oxygen_bond_angstrom": 2.242, "share_of_its_oxygens_on_Si": 0.21, "share_of_its_oxygens_on_Hf": 0.74}, "Ti": {"effective_coordination_number": 4.2, "oxygen_bond_angstrom": 1.839, "share_of_its_oxygens_on_Si": 0.47, "share_of_its_oxygens_on_Hf": 0.41}}, "Si_O_Si_bridges": 41, "oxygens_on_one_Si": 14, "O_O_bonds": 0}, "structure_from_the_learned_potentials": {"cell_angstrom": [10.5, 10.5, 29.0], "elements": "O O Si O O O O O O Si Si O Si Si Si O O O Si O O O Si O O O Si Si O O Si O O O Si O Si O O Si O O O O O Si O Si O Si Si O O Si Si Si O O O O O Si O O O O Si Si O O O O Hf Hf O Hf O O Hf O Hf O O Hf Hf O Hf O Hf O O O O O O Hf O O O O O Hf O Hf O O Hf Hf O O Hf O O O O O O O O O Hf O O O O Hf O O Hf Hf Hf O O Hf O Hf Hf O O O O O Hf O O O O O O O O O Ti O O Ti O O O Ce O Ti Ce Ce Ti Ce O O", "tags": "100001000111110101000100000111101001000111011101100111001001000100101010111212121111222121222211111122111121212122212122121122121111222222221122111111111111111111111111", "positions_angstrom": [[3.944, 0.841, 12.823], [2.27, 1.735, 8.243], [4.449, 5.534, 6.046], [8.019, 7.15, 5.053], [8.524, 3.012, 6.278], [4.296, 1.196, 10.079], [5.318, 6.712, 5.305], [0.569, 9.319, 8.493], [6.514, 10.289, 7.543], [2.919, 0.749, 9.391], [9.686, 8.384, 11.433], [6.008, 8.688, 9.756], [7.36, 2.844, 12.076], [0.45, 0.742, 11.169], [6.81, 8.898, 8.361], [6.696, 4.294, 12.392], [5.598, 1.404, 5.68], [8.34, 9.028, 8.944], [6.651, 0.181, 5.945], [6.735, 7.722, 7.251], [9.37, 0.597, 7.697], [0.622, 1.126, 12.723], [8.494, 4.187, 7.39], [1.124, 5.967, 8.169], [9.398, 8.479, 6.744], [2.342, 7.92, 7.022], [1.857, 1.486, 6.655], [9.68, 3.37, 10.015], [8.216, 2.217, 13.282], [10.394, 7.317, 10.363], [5.269, 7.781, 13.915], [7.057, 4.287, 8.091], [8.058, 8.38, 11.544], [2.818, 5.676, 5.952], [5.484, 4.293, 8.435], [8.258, 3.153, 10.75], [4.62, 2.615, 6.178], [8.17, 0.663, 5.508], [8.886, 5.684, 6.974], [6.539, 7.992, 11.152], [1.833, 8.861, 14.586], [5.421, 8.23, 12.33], [1.88, 10.378, 6.424], [5.32, 4.33, 10.025], [10.49, 2.023, 10.317], [0.756, 6.024, 9.807], [4.791, 5.529, 7.641], [1.47, 4.298, 14.675], [6.662, 6.413, 10.796], [1.972, 9.331, 7.657], [1.638, 6.504, 6.702], [10.446, 4.735, 10.424], [6.094, 1.891, 11.742], [5.839, 5.163, 11.339], [9.27, 1.555, 6.374], [6.573, 7.714, 5.631], [3.537, 3.095, 11.65], [0.367, 1.914, 6.096], [4.869, 4.063, 5.446], [2.21, 5.862, 10.498], [4.868, 2.918, 7.78], [9.285, 6.987, 6.092], [3.149, 9.836, 8.649], [4.499, 5.65, 12.095], [9.59, 3.572, 8.418], [6.321, 9.27, 5.158], [4.486, 1.755, 11.596], [9.541, 9.507, 8.0], [1.937, 0.425, 10.63], [3.066, 2.214, 5.858], [10.413, 4.587, 14.905], [0.346, 6.641, 5.7], [4.691, 4.597, 19.827], [8.34, 9.93, 19.798], [0.6, 8.202, 16.623], [3.112, 0.857, 22.41], [5.098, 9.772, 18.372], [8.361, 9.949, 21.931], [8.516, 4.909, 19.769], [6.61, 7.544, 23.944], [8.555, 1.22, 14.953], [7.288, 8.273, 19.542], [2.114, 8.932, 18.564], [6.137, 3.338, 17.199], [10.111, 6.105, 22.421], [3.107, 4.731, 23.895], [8.365, 3.44, 23.517], [6.691, 0.617, 20.338], [4.863, 8.692, 23.515], [4.729, 1.676, 17.525], [1.363, 7.221, 22.129], [4.86, 1.976, 22.124], [4.862, 7.223, 22.126], [3.109, 9.981, 23.878], [0.562, 3.706, 17.771], [0.073, 7.344, 18.374], [6.842, 1.93, 15.971], [1.884, 2.719, 14.959], [10.019, 0.801, 20.28], [3.137, 5.794, 20.356], [10.11, 7.543, 23.944], [3.112, 6.104, 22.421], [3.104, 0.717, 20.252], [1.336, 4.654, 19.695], [9.098, 5.972, 17.962], [1.504, 6.099, 18.403], [6.611, 6.107, 22.418], [4.948, 0.986, 19.462], [10.115, 2.291, 23.938], [8.426, 0.535, 18.169], [8.362, 8.695, 23.516], [2.983, 3.502, 19.129], [8.366, 4.699, 21.938], [1.366, 1.975, 22.119], [1.357, 9.947, 21.931], [10.003, 3.5, 20.01], [6.614, 9.987, 23.887], [6.624, 7.925, 16.873], [4.867, 9.948, 21.932], [10.116, 4.733, 23.895], [9.757, 2.046, 18.512], [3.112, 2.287, 23.944], [10.139, 6.06, 20.282], [6.577, 5.658, 20.224], [4.857, 4.697, 21.938], [4.861, 3.44, 23.519], [5.717, 2.952, 19.313], [6.612, 4.734, 23.889], [1.312, 10.258, 19.744], [9.377, 4.395, 16.552], [2.536, 8.828, 16.581], [1.088, 1.118, 18.23], [8.36, 7.224, 22.127], [10.113, 0.856, 22.411], [6.611, 2.294, 23.94], [1.362, 8.691, 23.515], [6.611, 0.858, 22.412], [3.114, 7.541, 23.947], [10.111, 9.985, 23.886], [8.363, 1.975, 22.124], [2.94, 0.292, 16.132], [10.065, 10.296, 14.868], [1.364, 3.44, 23.517], [1.362, 4.696, 21.936], [9.469, 2.355, 16.343], [10.247, 8.126, 12.93], [4.518, 3.88, 16.123], [7.389, 10.105, 15.02], [1.901, 4.821, 13.224], [2.273, 5.129, 15.852], [9.186, 7.239, 15.414], [10.153, 8.88, 19.586], [3.981, 5.697, 16.122], [5.163, 5.372, 17.992], [3.825, 7.371, 17.034], [10.438, 8.55, 14.722], [8.123, 3.547, 18.239], [10.035, 9.926, 10.996], [6.781, 7.241, 14.184], [5.547, 7.627, 18.726], [4.712, 9.04, 14.791], [7.526, 6.797, 15.739], [2.56, 2.511, 17.115], [2.202, 0.503, 13.97], [2.957, 4.807, 11.783], [5.797, 10.348, 16.206], [4.407, 6.501, 14.555], [7.419, 4.898, 16.055]]}, "structure_after_r2SCAN": {"cell_angstrom": [10.5, 10.5, 29.0], "elements": "O O Si O O O O O O Si Si O Si Si Si O O O Si O O O Si O O O Si Si O O Si O O O Si O Si O O Si O O O O O Si O Si O Si Si O O Si Si Si O O O O O Si O O O O Si Si O O O O Hf Hf O Hf O O Hf O Hf O O Hf Hf O Hf O Hf O O O O O O Hf O O O O O Hf O Hf O O Hf Hf O O Hf O O O O O O O O O Hf O O O O Hf O O Hf Hf Hf O O Hf O Hf Hf O O O O O Hf O O O O O O O O O Ti O O Ti O O O Ce O Ti Ce Ce Ti Ce O O", "tags": "100001000111110101000100000111101001000111011101100111001001000100101010111212121111222121222211111122111121212122212122121122121111222222221122111111111111111111111111", "positions_angstrom": [[4.093, 0.842, 12.782], [2.27, 1.735, 8.243], [4.449, 5.534, 6.046], [8.019, 7.15, 5.053], [8.524, 3.012, 6.278], [4.334, 1.238, 10.047], [5.318, 6.712, 5.305], [0.569, 9.319, 8.493], [6.514, 10.289, 7.543], [2.949, 0.76, 9.387], [9.78, 8.487, 11.417], [6.03, 8.698, 9.762], [7.439, 2.905, 12.064], [0.496, 0.834, 11.158], [6.81, 8.898, 8.361], [6.759, 4.347, 12.393], [5.598, 1.404, 5.68], [8.343, 9.024, 8.938], [6.651, 0.181, 5.945], [6.735, 7.722, 7.251], [9.37, 0.597, 7.697], [0.629, 1.252, 12.712], [8.494, 4.187, 7.39], [1.124, 5.967, 8.169], [9.398, 8.479, 6.744], [2.342, 7.92, 7.022], [1.857, 1.486, 6.655], [9.733, 3.437, 10.007], [8.326, 2.306, 13.26], [10.474, 7.394, 10.375], [5.505, 7.9, 13.898], [7.057, 4.287, 8.091], [8.155, 8.448, 11.535], [2.818, 5.676, 5.952], [5.484, 4.293, 8.435], [8.319, 3.213, 10.74], [4.62, 2.615, 6.178], [8.17, 0.663, 5.508], [8.886, 5.684, 6.974], [6.65, 8.034, 11.131], [2.096, 9.076, 14.45], [5.547, 8.306, 12.312], [1.88, 10.378, 6.424], [5.353, 4.381, 10.032], [10.581, 2.113, 10.291], [0.804, 6.084, 9.805], [4.791, 5.529, 7.641], [1.773, 4.502, 14.636], [6.803, 6.452, 10.775], [1.972, 9.331, 7.657], [1.638, 6.504, 6.702], [10.473, 4.812, 10.415], [6.186, 1.946, 11.699], [5.944, 5.224, 11.314], [9.27, 1.555, 6.374], [6.573, 7.714, 5.631], [3.634, 3.127, 11.692], [0.367, 1.914, 6.096], [4.869, 4.063, 5.446], [2.279, 5.916, 10.448], [4.868, 2.918, 7.78], [9.285, 6.987, 6.092], [3.149, 9.836, 8.649], [4.615, 5.768, 12.041], [9.59, 3.572, 8.418], [6.321, 9.27, 5.158], [4.58, 1.792, 11.558], [9.541, 9.507, 8.0], [1.996, 0.49, 10.668], [3.066, 2.214, 5.858], [10.723, 4.831, 14.834], [0.346, 6.641, 5.7], [5.105, 4.824, 19.763], [8.792, 10.177, 19.714], [0.99, 8.316, 16.52], [3.555, 1.136, 22.319], [5.555, 9.994, 18.288], [8.805, 10.228, 21.841], [8.935, 5.147, 19.696], [7.054, 7.823, 23.854], [8.865, 1.395, 14.921], [7.794, 8.502, 19.365], [2.541, 9.257, 18.386], [6.52, 3.558, 17.148], [10.555, 6.384, 22.331], [3.551, 5.01, 23.804], [8.808, 3.719, 23.427], [7.146, 0.864, 20.24], [5.306, 8.971, 23.425], [5.071, 1.866, 17.472], [1.806, 7.5, 22.038], [5.304, 2.254, 22.034], [5.306, 7.502, 22.036], [3.553, 10.26, 23.787], [0.943, 3.938, 17.659], [0.436, 7.563, 18.317], [7.174, 2.096, 15.95], [2.158, 2.917, 14.879], [10.462, 1.068, 20.189], [3.586, 6.057, 20.259], [10.554, 7.822, 23.853], [3.555, 6.383, 22.331], [3.538, 0.969, 20.163], [1.757, 4.912, 19.615], [9.477, 6.183, 17.906], [1.902, 6.36, 18.337], [7.054, 6.386, 22.328], [5.38, 1.185, 19.398], [10.559, 2.569, 23.847], [8.899, 0.749, 18.074], [8.805, 8.974, 23.426], [3.388, 3.77, 19.028], [8.81, 4.978, 21.848], [1.809, 2.254, 22.029], [1.801, 10.225, 21.84], [10.441, 3.764, 19.928], [7.057, 10.266, 23.797], [6.934, 8.046, 16.775], [5.31, 10.226, 21.841], [10.56, 5.012, 23.805], [10.177, 2.291, 18.43], [3.555, 2.566, 23.854], [10.554, 6.328, 20.198], [6.981, 5.928, 20.118], [5.301, 4.976, 21.848], [5.304, 3.719, 23.429], [6.106, 3.168, 19.23], [7.056, 5.012, 23.799], [1.749, 10.512, 19.643], [9.739, 4.616, 16.496], [2.904, 8.993, 16.421], [1.514, 1.389, 18.143], [8.804, 7.503, 22.036], [10.557, 1.134, 22.321], [7.055, 2.572, 23.85], [1.805, 8.969, 23.425], [7.055, 1.137, 22.322], [3.558, 7.82, 23.857], [10.554, 10.264, 23.796], [8.806, 2.254, 22.034], [3.258, 0.497, 16.005], [10.378, 10.459, 14.92], [1.808, 3.718, 23.427], [1.805, 4.974, 21.846], [9.81, 2.586, 16.244], [10.402, 8.317, 12.904], [4.844, 4.026, 16.108], [7.674, 10.284, 15.004], [2.166, 5.046, 13.189], [2.605, 5.278, 15.826], [9.489, 7.394, 15.38], [10.619, 9.139, 19.514], [4.309, 5.864, 16.133], [5.571, 5.572, 17.909], [4.16, 7.536, 16.994], [10.724, 8.712, 14.682], [8.509, 3.766, 18.197], [10.071, 10.032, 10.949], [7.05, 7.426, 14.095], [5.988, 7.837, 18.654], [4.935, 9.129, 14.813], [7.821, 6.941, 15.625], [2.967, 2.724, 17.033], [2.316, 0.734, 13.908], [3.11, 4.884, 11.697], [6.026, 10.595, 16.086], [4.711, 6.59, 14.534], [7.754, 5.053, 15.993]]}, "run_times": ["melt and quench of 2 cells with the learned potential PET-MAD, 64 runs (168 atoms): 2,435 to 5,540 s each on 4 vCPUs (AMD EPYC, Intel Xeon).", "r²SCAN relaxation, 128 runs (168 atoms): 388 to 6,854 s each on 16 vCPUs (AMD EPYC, Intel Xeon).", "HSE06 single point, 3 runs (168 atoms): 588 to 840 s each on 16 vCPUs (AMD EPYC)."]}